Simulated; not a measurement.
{"formula": "Tl3CaNi2F9", "space_group": "P-3m1", "property": "effective masses", "method": {"name": "r²SCAN+U without spin–orbit coupling or phonons, as the bare bands' conductivity masses, averaged over each edge's carriers at 300 K", "program": "The DFT code and BoltzTraP2 26.3.1"}, "notes": ["A carrier's mass is the harmonic mean over directions.", "The distance to the next band is the least at one k-point, among the states within 0.1 eV of the edge.", "Spin–orbit coupling on its heavy atoms can change the masses markedly.", "The moments are held in their order, which a real crystal may have lost at 300 K. Another order, even of nearly the same energy, can halve or double a heavy mass.", "These masses can depend strongly on the U, and with the same U two codes differed by a quarter in one of our tests. Real carriers in such a crystal may hop as small polarons, which are left out.", "The remaining notes are on the crystal's structure and ground state.", "In our tests on five chlorides and bromides, the gap in r²SCAN with a U was up to 1.5 eV too narrow. We have tested no fluoride, whose gap may be several eV too narrow.", "With spin–orbit coupling a gap in r²SCAN+U is usually too narrow, so it needn't be nearer the real one than the gap without.", "r²SCAN+U can choose the wrong magnetic order, or give one to a crystal that really has none."], "caution": "Some of these results are doubtful; see the notes after them.", "values": {"electron_mass_mₑ": 0.67, "electron_density_of_states_mass_mₑ": 1.4, "effective_density_of_conduction_states_at_300_K_per_cm3": 4.2e+19, "conduction_bottom_at": "L", "distance_to_the_next_conduction_band_of_its_spin_eV": 0.44, "hole_mass_mₑ": 3.2, "hole_masses_by_direction_mₑ": {"in the ab plane": 2.8, "along c": 4.4}, "hole_density_of_states_mass_mₑ": 7.8, "effective_density_of_valence_states_at_300_K_per_cm3": 5.5e+20, "valence_top_at": "M", "distance_to_the_next_valence_band_of_its_spin_eV": 0.11}, "structure": {"cell": {"a": 5.922, "c": 7.317}, "sites": [["Tl", "1a", 0, 0, 0], ["Tl", "2d", "1/3", "2/3", 0.3193], ["Ca", "1b", 0, 0, 0.5], ["Ni", "2d", "1/3", "2/3", 0.8421], ["F", "3e", 0.5, 0, 0], ["F", "6i", 0.1748, 0.8252, 0.6828]], "relaxed_in": "r²SCAN+U (U = 2.4 eV on Ni)", "starting_structure": "a calculated one from the Alexandria database"}, "ground_state": {"method": "r²SCAN+U", "program": "dft", "energy_above_hull_meV_per_atom": 8, "magnetic_order": "antiferromagnetic"}, "notes_on_the_results": {"on_the_method": {"known_error": "We have no test on magnets or on bands as narrow as its holes', whose masses depend strongly on the functional and the U, and whose real carriers often hop as small polarons."}}, "run_times": {"this_property": ["r²SCAN+U single point with band energies, 6 runs (15 atoms, 240 k-points, spin-polarised): from 35 s (bands at 38 k-points) to 2.0 min (bands at 320 k-points) on 16 vCPUs (Intel Xeon), summing to 7.2 min.", "BoltzTraP2, band interpolation and Boltzmann transport (15 atoms, 10 bands, 526 irreducible k-points): 18 s on 4 vCPUs (AMD EPYC).", "Together these used 1.9 vCPU-hours."]}}